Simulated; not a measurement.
{"material": "amorphous Al₇₂Si₂₈ oxide", "nominal_atomic_percent": {"Al": 27.27, "O": 62.12, "Si": 10.61}, "how_its_cells_were_made": "The learned potential PET-MAD-S 1.6 cooled 6 melts of about 102 atoms (starting temperature 3600 to 4300 K) at 78 to 94 K/ps, with its pressure corrected to DFT's, to 45% of their starting temperature, and then to 300 K in a few ps. VASP, in r²SCAN+rVV10 without spin, then relaxed each glass's atoms and volume at 0 K. Springs kept the hot anions from pairing. So fast a quench leaves more disorder than a real glass has, and the composition may really crystallise or unmix.", "cell": "Number 4 of 6. One cell's values scatter about the glass's.", "atoms_in_the_cell": {"Al": 28, "O": 64, "Si": 11}, "structure": {"method": "A learned potential's quench, last relaxed in r²SCAN+rVV10 by our DFT code.", "cubic_cell_side_angstrom": 10.616, "positions_angstrom": {"Al": [[2.22, 4.26, 0.75], [4.4, 0.88, 3.28], [0.66, 3.42, 9.18], [7.49, 0.88, 3.99], [10.08, 5.68, 5.59], [1.97, 1.29, 10.39], [1.25, 9.18, 9.31], [4.26, 6.45, 7.64], [7.87, 6.33, 10.55], [0.41, 7.11, 0.74], [8.12, 9.4, 6.43], [6.03, 3.23, 4.33], [4.9, 7.01, 0.26], [6.87, 8.35, 4.4], [4.45, 4.46, 2.51], [0.45, 8.18, 6.38], [3.82, 4.13, 5.88], [10.55, 10.42, 4.67], [2.29, 6.13, 9.6], [9.9, 1.9, 2.63], [9.95, 6.5, 8.75], [1.01, 2.62, 6.24], [8.46, 3.66, 6.1], [1.16, 7.89, 3.7], [7.64, 4.08, 1.59], [4.03, 10.13, 0.41], [9.6, 0.86, 10.25], [8.58, 3.74, 9.21]], "O": [[6.21, 3.91, 2.6], [5.78, 10.23, 10.34], [6.25, 1.25, 8.19], [5.85, 5.95, 7.27], [9.53, 6.89, 10.47], [2.09, 4.46, 9.49], [8.2, 5.8, 1.76], [7.23, 10.02, 4.99], [3.59, 7.99, 7.24], [5.5, 9.49, 8.09], [5.33, 8.14, 3.65], [2.3, 0.14, 1.19], [3.22, 5.27, 6.98], [4.15, 8.43, 1.12], [1.26, 2.78, 0.31], [3.37, 0.01, 4.32], [7.59, 4.51, 10.42], [9.71, 9.28, 5.71], [5.8, 1.5, 4.08], [6.51, 7.32, 0.02], [3.72, 1.46, 10.17], [2.34, 3.3, 5.16], [3.12, 9.54, 9.43], [8.2, 5.39, 6.16], [2.46, 4.44, 2.6], [5.17, 3.44, 9.0], [7.6, 3.36, 7.72], [0.82, 9.22, 7.69], [8.09, 6.53, 8.54], [1.56, 9.12, 5.23], [3.98, 6.54, 9.46], [5.25, 3.1, 6.39], [9.64, 2.41, 9.51], [3.56, 2.36, 2.96], [7.31, 7.82, 6.17], [3.28, 10.57, 6.96], [0.79, 8.84, 0.56], [7.66, 2.77, 4.89], [10.2, 6.76, 7.06], [10.24, 3.77, 6.03], [0.84, 2.38, 3.21], [6.12, 2.15, 0.49], [0.64, 6.9, 5.02], [1.02, 7.26, 9.28], [4.97, 0.24, 1.77], [1.12, 0.9, 5.55], [10.52, 7.13, 2.45], [9.35, 0.93, 4.03], [10.04, 4.72, 8.89], [8.2, 7.7, 3.56], [4.61, 6.19, 1.91], [4.65, 4.43, 4.35], [1.32, 2.47, 7.9], [7.87, 0.41, 10.29], [7.46, 0.45, 2.25], [0.59, 9.62, 3.1], [8.0, 9.9, 8.06], [2.73, 7.64, 3.15], [9.43, 5.3, 3.98], [0.65, 0.28, 9.72], [1.81, 6.03, 0.73], [4.06, 3.87, 0.73], [10.25, 0.61, 1.36], [8.87, 2.96, 1.84]], "Si": [[7.35, 6.44, 7.09], [2.22, 3.08, 3.49], [0.84, 10.11, 1.57], [4.77, 2.72, 10.41], [6.68, 10.43, 8.88], [4.2, 7.67, 2.62], [6.01, 2.77, 7.79], [2.45, 10.45, 5.59], [6.55, 0.58, 0.93], [9.05, 6.48, 2.98], [3.91, 9.4, 7.91]]}}, "density": {"method": "The volume that VASP's r²SCAN+rVV10 gave after the learned potential's quench.", "known_error": "It was 4% from the measured density (root mean square) in 45 oxide glasses and dense films.", "g_per_cm3": 2.9}, "thermal_conductivity": {"method": "Calculated by the harmonic theory of Allen and Feldman, in r²SCAN+rVV10 without spin, by our plane-wave PAW DFT code. That relaxed the cell's atoms again at its volume, to 0.003 eV/Å, and found its force constants by perturbation theory, at 500 eV and Γ. They were interpolated to 4×4×4 wavevectors, with the long-ranged forces of the Born charges. A mode's diffusivity sums its couplings to the others by the heat flux, and we gave that sum's delta function a Gaussian's standard deviation of 1.5 meV, which is four spacings of the lower half of the modes. The modes have Bose–Einstein statistics, and the structure is frozen at every temperature. Anharmonicity, the long free paths of sound waves, any electrons' heat and a film's interfaces are left out.", "known_error": "It usually reads low, and it failed its check on films. For about 55 bulk oxide glasses at room temperature, it gave a median 0.8 of the measured value, and 0.65 to 1.1 for eight in ten. About a quarter of those were measured as diffusivities, which we multiplied by our own heat capacities. For 19 oxide and nitride films the median was 0.8 too, but that range was 0.5 to 1.6, and it predicted the changes between one laboratory's films no better than assuming none. In–Zn and In–Ga–Zn oxides read 0.45 to 0.75, and no oxide of Hf or Zr could be checked. Other temperatures are nearly unchecked, and the cold values can be much lower still, as Si₃N₄'s was at 100 K.", "at_300_k_w_per_m_k": 1.24, "along_x_y_and_z_at_300_k_w_per_m_k": [1.36, 1.06, 1.28], "by_temperature_w_per_m_k": {"100 K": 0.496, "150 K": 0.765, "200 K": 0.97, "250 K": 1.12, "300 K": 1.24, "400 K": 1.38, "500 K": 1.47, "600 K": 1.53}}, "dielectric_response": {"method": "Perturbation theory in r²SCAN+rVV10 by our DFT code, on a shifted 2×2×2 mesh, with the ions' part from the harmonic modes at Γ. One soft mode can dominate that part in a cell.", "known_error": "These weren't themselves checked against measurements. In 356 oxide cells both constants were a median 2% above those of a method in VASP, whose static constant erred by about 25% against measured oxides. That one was 1.6 to 1.8 times too high for five of nine films with much La or Zr, and only 0.4 to 0.6 of the four highest measured constants, those of Nb₂O₅, SrTa₂O₆, LaLuO₃ and a bismuth borate.", "electronic_dielectric_constant": 2.62, "static_dielectric_constant": 6.74, "mean_born_charges_e": {"Al": 2.74, "O": -1.76, "Si": 3.26}}, "run_times": ["r²SCAN+rVV10 relaxation, perturbation theory with a field and Allen–Feldman sums in our DFT code (103 atoms): 389 s on 16 vCPUs (AMD EPYC)."]}